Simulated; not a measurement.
{"material": "amorphous SiO₂/largely crystalline HfO₂ with an oxide layer of 75% Ti and 25% Be", "family": "dipole layers between amorphous silica and largely crystalline hafnia", "design": {"dopant": "Ti", "codopant": "Be", "share": 25}, "added_cations_1e14_per_cm2": {"Be": 1.81, "Ti": 5.44}, "method": "Learned potentials made this structure. NEP89 quenched the two films, and PET-MAD relaxed them, and then, with every mass set to 25 u, melted the middle of the stack at 5000 K, held it at 3200 K for 4.5 ps, cooled it to 1400 K in 9 ps and then to 100 K, and relaxed it. r²SCAN at 500 eV (PAW, Γ point, dipole correction) then relaxed it for up to 12 steps, towards 0.12 eV/Å. Atoms tagged 0 stayed where the potentials put them, and those tagged 2 moved as one body. The undoped stacks' and crystalline oxides' values were calculated beforehand in the DFT code, with the same PAW files. A threshold shift is the vacuum step of a blank, which is the same stack with a layer of HfO₂, less this stack's.", "check_against_measurements": "This method missed its check: for six elements, differences between mean shifts were 0.32 V off, where 0.25 was allowed and predicting no change gives 0.44. That supports a large change's direction, and not its size. The other quantities are unchecked. No measured shift was compared for Be. Measured with Ti alone, in other stacks: about +0.25 V for 1 nm of its oxide (Maeng et al., Applied Physics Letters 96, 082905, 2010).", "limits": "There is no silicon channel, gate metal or fixed charge, and the layer was put at the interface by hand. The potentials have no explicit long-range electrostatics. PET-MAD's energies favour large dipoles more than r²SCAN's do, so it probably exaggerates differences between layers. The slab's free faces can set its gap. The melt's height is fixed by an assumed volume for each oxide, which the added thickness mostly repeats.", "note": "This is one small glass. Its step scatters from glass to glass by 0.6 to 1.2 V, depending on the layer, so only the mean of many is a prediction. A state's shares are as the DFT code divides it among the atoms, and another division would give other shares.", "zero_of_the_shifts": "The blank only adds HfO₂ to HfO₂, which should shift nothing, yet its vacuum step lies 0.26 ± 0.05 V from that of the stack with no layer, for an unknown cause. So the zero of these shifts is unsure by about that much, and those from the blank were mostly more negative than the measured ones. This layer's mean shift is negative from the blank and positive from the stack with no layer, so the calculation doesn't show which way it moves a threshold.", "threshold_shift_of_all_cells_V": {"mean": -0.066, "standard_error": 0.066, "cells": 126, "mean_from_the_stack_with_no_layer": 0.199}, "r2SCAN": {"vacuum_step_hafnia_less_silica_eV": -1.172, "slab_gap_eV": 3.079, "highest_filled_state_shares": {"O": 0.94, "Si": 0.0, "Hf": 0.05, "Ti": 0.01, "Be": 0.0}, "lowest_empty_state_shares": {"O": 0.22, "Si": 0.01, "Hf": 0.06, "Ti": 0.71, "Be": 0.0}, "threshold_shift_V": 0.155, "largest_force_left_eV_per_angstrom": 1.004, "dopants": {"Be": {"effective_coordination_number": 2.9, "oxygen_bond_angstrom": 1.544, "share_of_its_oxygens_on_Si": 0.67, "share_of_its_oxygens_on_Hf": 0.17}, "Ti": {"effective_coordination_number": 4.63, "oxygen_bond_angstrom": 1.888, "share_of_its_oxygens_on_Si": 0.28, "share_of_its_oxygens_on_Hf": 0.72}}, "Si_O_Si_bridges": 42, "oxygens_on_one_Si": 12, "O_O_bonds": 0}, "structure_from_the_learned_potentials": {"cell_angstrom": [10.5, 10.5, 29.0], "elements": "O Si O O O Si Si Si Si O O Si O O O O Si O O O O O O Si O Si O O O O O Si O O O O Si O O Si O O Si O Si Si O O O Si Si Si Si O Si Si O Si O O O Si Si O O O O O O O O O O Hf O O O Hf Hf Hf O O O Hf O O O O Hf Hf Hf Hf O Hf Hf O O O O O Hf Hf O O O Hf Hf Hf O O O O O O O Hf O O O O O O O Hf O O Hf Hf Hf O O Hf O O O O Hf O O O O O O Hf O O Ti Ti O Ti O Be O O O O O Ti O Ti O Be O O Ti O", "tags": "1001110111111100000110001101011101111010101110000101000111010000011100012222111221212111111121221122212122212222111211122112121221112211221122121111111111111111111111", "positions_angstrom": [[4.401, 0.606, 12.327], [4.524, 10.298, 6.001], [1.972, 4.996, 6.547], [3.45, 0.191, 9.942], [4.98, 3.673, 10.704], [1.869, 3.458, 12.521], [3.104, 3.962, 7.117], [1.259, 8.91, 12.083], [5.727, 0.063, 13.067], [2.402, 7.95, 12.692], [0.857, 5.472, 17.695], [9.861, 0.061, 13.766], [1.491, 2.081, 16.503], [7.148, 6.741, 9.076], [4.598, 0.019, 7.639], [3.506, 0.895, 5.338], [0.924, 6.164, 7.012], [7.426, 4.479, 6.394], [9.435, 8.549, 8.711], [1.838, 10.402, 11.935], [6.924, 10.262, 11.917], [1.912, 10.171, 6.943], [0.801, 6.593, 8.581], [9.848, 1.529, 6.345], [8.975, 10.412, 15.092], [7.216, 4.88, 13.903], [3.828, 8.836, 5.777], [7.245, 2.196, 11.192], [4.62, 3.964, 6.45], [2.275, 2.898, 14.023], [4.774, 6.23, 9.912], [10.361, 7.494, 9.565], [3.237, 8.404, 8.296], [6.911, 9.126, 17.931], [9.033, 0.74, 18.651], [0.793, 7.369, 15.156], [3.077, 0.807, 11.405], [7.57, 10.186, 7.594], [7.444, 4.786, 10.899], [2.565, 8.672, 6.821], [9.21, 0.836, 12.497], [9.697, 3.078, 6.752], [6.462, 3.61, 11.387], [6.531, 7.509, 11.486], [5.949, 7.367, 10.031], [2.15, 1.126, 6.221], [9.974, 0.565, 7.658], [9.91, 5.659, 6.628], [6.497, 2.114, 6.981], [4.721, 4.691, 9.443], [7.138, 0.727, 6.411], [8.06, 0.808, 11.345], [8.919, 4.444, 7.1], [8.658, 4.427, 8.719], [4.135, 9.626, 8.924], [8.135, 5.607, 9.711], [5.391, 8.828, 9.559], [1.955, 1.682, 14.996], [6.092, 4.233, 8.596], [2.514, 2.337, 11.478], [2.488, 2.455, 7.117], [8.942, 10.105, 8.477], [6.124, 3.7, 7.053], [1.508, 7.546, 6.338], [8.492, 1.073, 5.566], [9.408, 6.422, 10.324], [8.668, 0.262, 9.957], [0.687, 8.33, 10.684], [3.309, 4.565, 8.582], [6.03, 0.002, 5.465], [0.724, 1.404, 5.488], [2.567, 4.942, 12.522], [3.573, 2.67, 21.844], [5.323, 3.787, 22.125], [0.076, 5.197, 21.644], [5.316, 5.158, 23.594], [8.064, 8.191, 13.546], [7.268, 10.312, 19.437], [7.08, 5.438, 19.579], [7.076, 1.204, 23.235], [7.074, 10.447, 21.653], [0.434, 10.025, 17.286], [1.822, 10.408, 23.607], [5.247, 2.97, 18.165], [7.07, 7.921, 21.836], [3.863, 4.514, 17.817], [1.926, 9.31, 20.035], [0.013, 9.137, 13.186], [4.614, 5.51, 16.195], [3.293, 0.201, 19.619], [1.423, 7.195, 17.038], [6.81, 7.887, 15.229], [3.561, 5.198, 21.644], [9.976, 1.05, 16.6], [8.827, 3.786, 22.128], [8.82, 5.161, 23.595], [3.136, 0.588, 15.043], [5.239, 4.065, 19.991], [8.828, 10.408, 23.605], [5.324, 10.409, 23.608], [5.321, 9.039, 22.135], [3.552, 5.582, 19.554], [3.57, 10.446, 21.651], [5.373, 3.611, 16.048], [0.076, 2.671, 21.846], [3.567, 6.449, 23.229], [1.824, 3.788, 22.132], [0.082, 9.8, 19.264], [0.075, 10.448, 21.647], [0.069, 7.922, 21.839], [5.327, 2.351, 23.655], [1.816, 7.601, 23.659], [1.336, 1.147, 19.386], [10.215, 2.815, 18.005], [5.757, 9.031, 13.599], [3.575, 1.202, 23.235], [6.207, 1.139, 14.172], [6.728, 1.772, 19.16], [5.355, 6.683, 19.519], [1.826, 2.351, 23.662], [5.321, 7.598, 23.657], [8.679, 3.818, 20.012], [8.818, 9.184, 20.082], [7.068, 6.451, 23.224], [8.073, 1.947, 16.652], [7.066, 5.197, 21.64], [5.131, 8.237, 18.137], [8.821, 9.039, 22.131], [0.075, 1.2, 23.235], [0.265, 7.834, 18.541], [6.217, 6.044, 14.516], [0.18, 5.966, 19.541], [7.077, 2.672, 21.841], [8.817, 7.601, 23.656], [5.205, 9.571, 19.891], [1.832, 3.965, 19.832], [1.819, 9.039, 22.132], [3.569, 7.922, 21.845], [5.487, 1.294, 16.834], [1.979, 6.6, 20.059], [1.82, 5.159, 23.606], [8.825, 2.352, 23.662], [3.405, 7.019, 17.634], [0.069, 6.453, 23.229], [3.622, 9.797, 17.825], [0.274, 3.664, 12.378], [1.547, 2.695, 18.509], [2.08, 6.388, 13.574], [5.998, 6.774, 16.903], [8.363, 2.709, 18.59], [0.31, 6.21, 13.052], [9.999, 4.926, 12.728], [7.736, 3.746, 14.925], [0.528, 1.003, 14.491], [7.1, 4.092, 18.048], [8.618, 5.499, 13.341], [3.541, 1.991, 18.677], [4.345, 0.038, 16.293], [6.252, 3.992, 12.935], [6.718, 2.356, 15.498], [8.711, 6.428, 19.532], [6.918, 8.53, 12.494], [3.111, 6.044, 15.078], [8.634, 7.131, 15.705], [9.55, 7.24, 14.183], [5.189, 8.993, 16.02]]}, "structure_after_r2SCAN": {"cell_angstrom": [10.5, 10.5, 29.0], "elements": "O Si O O O Si Si Si Si O O Si O O O O Si O O O O O O Si O Si O O O O O Si O O O O Si O O Si O O Si O Si Si O O O Si Si Si Si O Si Si O Si O O O Si Si O O O O O O O O O O Hf O O O Hf Hf Hf O O O Hf O O O O Hf Hf Hf Hf O Hf Hf O O O O O Hf Hf O O O Hf Hf Hf O O O O O O O Hf O O O O O O O Hf O O Hf Hf Hf O O Hf O O O O Hf O O O O O O Hf O O Ti Ti O Ti O Be O O O O O Ti O Ti O Be O O Ti O", "tags": "1001110111111100000110001101011101111010101110000101000111010000011100012222111221212111111121221122212122212222111211122112121221112211221122121111111111111111111111", "positions_angstrom": [[4.3, 0.472, 12.348], [4.524, 10.298, 6.001], [1.972, 4.996, 6.547], [3.352, 0.112, 9.943], [4.972, 3.608, 10.68], [1.758, 3.03, 12.742], [3.104, 3.962, 7.117], [1.197, 8.606, 12.14], [5.674, -0.075, 12.982], [2.231, 7.566, 12.824], [0.604, 4.667, 17.633], [9.692, -0.348, 13.699], [1.372, 1.384, 16.537], [7.092, 6.742, 9.25], [4.598, 0.019, 7.639], [3.506, 0.895, 5.338], [0.924, 6.164, 7.012], [7.426, 4.479, 6.394], [9.435, 8.549, 8.711], [1.841, 10.082, 12.062], [6.773, 10.172, 11.792], [1.912, 10.171, 6.943], [0.801, 6.593, 8.581], [9.848, 1.529, 6.345], [8.809, 9.884, 15.004], [7.072, 4.426, 14.083], [3.828, 8.836, 5.777], [7.278, 2.124, 11.126], [4.62, 3.964, 6.45], [2.274, 2.268, 14.131], [4.709, 6.187, 9.948], [10.333, 7.458, 9.551], [3.237, 8.404, 8.296], [6.694, 8.351, 17.746], [8.74, -0.024, 18.719], [0.587, 6.924, 15.182], [2.971, 0.582, 11.448], [7.57, 10.186, 7.594], [7.44, 4.709, 10.944], [2.565, 8.672, 6.821], [9.091, 0.56, 12.51], [9.697, 3.078, 6.752], [6.454, 3.498, 11.368], [6.264, 7.391, 11.684], [5.852, 7.335, 10.166], [2.15, 1.126, 6.221], [9.974, 0.565, 7.658], [9.91, 5.659, 6.628], [6.497, 2.114, 6.981], [4.712, 4.661, 9.451], [7.138, 0.727, 6.411], [7.966, 0.671, 11.327], [8.919, 4.444, 7.1], [8.658, 4.427, 8.719], [4.135, 9.626, 8.924], [8.101, 5.565, 9.756], [5.342, 8.799, 9.635], [1.863, 1.018, 15.034], [6.092, 4.233, 8.596], [2.345, 2.076, 11.534], [2.488, 2.455, 7.117], [8.942, 10.105, 8.477], [6.124, 3.7, 7.053], [1.508, 7.546, 6.338], [8.492, 1.073, 5.566], [9.381, 6.396, 10.317], [8.66, 0.212, 9.952], [0.738, 8.19, 10.662], [3.309, 4.565, 8.582], [6.03, 0.002, 5.465], [0.724, 1.404, 5.488], [2.42, 4.526, 12.803], [3.296, 1.824, 21.775], [5.046, 2.941, 22.056], [-0.2, 4.351, 21.574], [5.04, 4.312, 23.525], [7.714, 7.621, 13.96], [7.014, 9.522, 19.411], [6.764, 4.662, 19.466], [6.799, 0.358, 23.166], [6.797, 9.602, 21.584], [0.135, 9.332, 17.258], [1.545, 9.562, 23.538], [4.95, 2.184, 18.085], [6.794, 7.075, 21.767], [3.662, 3.813, 17.776], [1.674, 8.493, 19.938], [-0.172, 8.754, 13.09], [4.432, 4.881, 16.212], [3.002, -0.585, 19.551], [1.232, 6.365, 17.009], [6.814, 7.23, 15.829], [3.285, 4.352, 21.574], [9.83, 0.406, 16.532], [8.55, 2.94, 22.059], [8.543, 4.315, 23.526], [2.915, -0.205, 15.058], [4.976, 3.239, 19.914], [8.552, 9.562, 23.536], [5.047, 9.563, 23.539], [5.044, 8.193, 22.066], [3.254, 4.801, 19.552], [3.293, 9.6, 21.582], [5.101, 2.974, 15.995], [-0.201, 1.825, 21.777], [3.29, 5.603, 23.16], [1.547, 2.942, 22.063], [-0.196, 8.998, 19.212], [-0.202, 9.603, 21.578], [-0.207, 7.077, 21.77], [5.05, 1.505, 23.585], [1.539, 6.755, 23.589], [1.095, 0.33, 19.393], [9.997, 2.0, 18.009], [5.595, 9.038, 13.797], [3.298, 0.356, 23.166], [6.27, 1.068, 13.953], [6.398, 0.926, 19.061], [5.026, 5.914, 19.704], [1.549, 1.505, 23.593], [5.044, 6.753, 23.588], [8.404, 3.016, 19.948], [8.537, 8.348, 20.0], [6.792, 5.606, 23.155], [7.922, 1.244, 16.643], [6.789, 4.351, 21.57], [4.837, 7.395, 18.254], [8.545, 8.193, 22.062], [-0.201, 0.354, 23.166], [0.035, 7.035, 18.458], [6.032, 5.495, 14.805], [-0.132, 5.172, 19.483], [6.801, 1.826, 21.772], [8.54, 6.755, 23.586], [5.003, 8.742, 19.846], [1.577, 3.166, 19.803], [1.542, 8.193, 22.063], [3.292, 7.076, 21.776], [5.245, 0.505, 16.604], [1.646, 5.775, 20.074], [1.543, 4.313, 23.536], [8.548, 1.506, 23.592], [3.153, 6.298, 17.832], [-0.207, 5.607, 23.159], [3.519, 9.111, 17.732], [0.155, 3.202, 12.705], [1.314, 1.893, 18.515], [1.864, 6.018, 13.737], [5.918, 5.848, 17.313], [8.095, 1.872, 18.564], [0.126, 5.809, 13.095], [9.872, 4.465, 12.935], [7.584, 3.293, 15.093], [0.382, 0.497, 14.502], [6.821, 3.226, 17.987], [8.484, 5.04, 13.528], [3.274, 1.227, 18.668], [4.258, -0.915, 16.099], [6.186, 3.736, 12.933], [6.58, 1.857, 15.538], [8.414, 5.623, 19.503], [6.527, 8.015, 13.0], [2.721, 5.53, 15.371], [8.612, 6.362, 15.936], [9.345, 6.713, 14.31], [4.849, 7.808, 16.043]]}, "run_times": ["melt and quench of 2 cells with the learned potential PET-MAD, 64 runs (166 atoms): 2,324 to 5,666 s each on 4 vCPUs (AMD EPYC, Intel Xeon).", "r²SCAN relaxation, 128 runs (166 atoms): 115 to 806 s each on 16 vCPUs (AMD EPYC, Intel Xeon).", "HSE06 single point, 4 runs (166 atoms): 637 to 804 s each on 16 vCPUs (AMD EPYC, Intel Xeon)."]}